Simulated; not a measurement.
{"formula": "TlCdCl3", "space_group": "Pnma", "property": "Bader charges", "method": {"name": "r²SCAN+rVV10, with Bader's analysis of the density", "program": "our DFT code", "known_error": "In our tests on over 100 crystals, our DFT code's and VASP's mean charges of an element differed by 0.01 e in the median, and by about 0.3 e at most, in perchlorates, where our DFT code's match a calculation with all the electrons."}, "notes": ["A Bader charge is not an oxidation state: in a salt it's usually smaller, and in an alloy it also counts how the atoms share the space.", "Our own script averages the atoms' charges, and gives any maximum of the density on a bond between two like atoms of a non-metal or metalloid to those atoms.", "The values leave out spin–orbit coupling.", "The remaining notes are on the crystal's structure and ground state.", "Without spin–orbit coupling, the gap in r²SCAN+rVV10 of a halide of Tl or Pb is typically about 10% too narrow.", "With spin–orbit coupling a gap in r²SCAN+rVV10 is usually too narrow, so it needn't be nearer the real one than the gap without."], "values": {"mean_charges_e": {"Tl": 0.76, "Cd": 1.21, "Cl": -0.66}, "mean_basin_volumes_Å3": {"Tl": 28.8, "Cd": 15.9, "Cl": 28.0}}, "structure": {"cell": {"a": 8.857, "b": 3.942, "c": 14.735}, "sites": [["Tl", "4c", 0.0702, 0.25, 0.176], ["Cd", "4c", 0.3323, 0.25, 0.9431], ["Cl", "4c", 0.2096, 0.25, 0.7876], ["Cl", "4c", 0.3341, 0.25, 0.5048], ["Cl", "4c", 0.4751, 0.25, 0.103]], "relaxed_in": "r²SCAN+rVV10", "starting_structure": "a calculated one from the Materials Project"}, "ground_state": {"method": "r²SCAN+rVV10", "program": "our DFT code", "energy_above_hull_meV_per_atom": 0, "magnetic_order": "none"}, "run_times": {"this_property": ["Our DFT code, r²SCAN+rVV10 single point with Bader charges (20 atoms, 84 k-points): 16 s on 16 vCPUs (AMD EPYC)."]}}